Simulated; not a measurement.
{"formula": "SrCdCoF6", "space_group": "P-31c", "property": "effective masses", "method": {"name": "r²SCAN+U without spin–orbit coupling or phonons, as the bare bands' conductivity masses, averaged over each edge's carriers at 300 K", "program": "The DFT code and BoltzTraP2 26.3.1"}, "notes": ["A carrier's mass is the harmonic mean over directions.", "The distance to the next band is the least at one k-point, among the states within 0.1 eV of the edge.", "A density-of-states mass is that of one band with both spins which would hold as many carriers.", "The moments are held in their order, which a real crystal may have lost at 300 K. Another order, even of nearly the same energy, can halve or double a heavy mass.", "Values are capped at 50 mₑ. A heavier mass is only rough, and the interpolation's noise can make it far too light.", "These masses can depend strongly on the U, and with the same U two codes differed by a quarter in one of our tests. Real carriers in such a crystal may hop as small polarons, which are left out.", "The remaining notes are on the crystal's structure and ground state.", "In our tests on five chlorides and bromides, the gap in r²SCAN with a U was up to 1.5 eV too narrow. We have tested no fluoride, whose gap may be several eV too narrow.", "r²SCAN+U can choose the wrong magnetic order, or give one to a crystal that really has none."], "caution": "Some of these results are doubtful; see the notes after them.", "values": {"electron_mass_mₑ": 0.58, "electron_masses_by_direction_mₑ": {"in the ab plane": 0.56, "along c": 0.63}, "electron_density_of_states_mass_mₑ": 0.38, "effective_density_of_conduction_states_at_300_K_per_cm3": 5.8e+18, "conduction_bottom_at": "Γ", "distance_to_the_next_conduction_band_of_its_spin_eV": 0.53, "distance_to_the_conduction_bottom_of_the_other_spin_eV": 0.07, "hole_mass_mₑ": "over 50", "hole_masses_by_direction_mₑ": {"in the ab plane": "over 50", "along c": "over 50"}, "hole_density_of_states_mass_mₑ": 30, "effective_density_of_valence_states_at_300_K_per_cm3": 4e+21, "valence_top_at": "M", "distance_to_the_next_valence_band_of_its_spin_eV": 0.0, "distance_to_the_valence_top_of_the_other_spin_eV": 0.86}, "structure": {"cell": {"a": 5.61, "c": 10.178}, "sites": [["Sr", "2b", 0, 0, 0], ["Cd", "2c", "1/3", "2/3", 0.25], ["Co", "2d", "2/3", "1/3", 0.25], ["F", "12i", 0.0243, 0.3645, 0.6398]], "relaxed_in": "r²SCAN+U (U = 2.3 eV on Co)", "starting_structure": "a calculated one from the Alexandria database"}, "ground_state": {"method": "r²SCAN+U", "program": "dft", "energy_above_hull_meV_per_atom": 54, "magnetic_order": "ferromagnetic", "kind_of_order_is_decided_in_this_method": false}, "notes_on_the_results": {"notes": ["Holes, whose edge lies at M: 150 mₑ in the ab plane and 140 along c, with a harmonic mean of 150. Their density-of-states mass, that of one band with both spins which would hold as many carriers as all their valleys do, is 29.6 mₑ. At the edge's own wavevector, the next band of its spin lies 0.03 eV lower. Among the states within 0.1 eV of the edge, that vertical distance falls to zero. The other spin's edge lies about 0.86 eV lower.", "A check of the slopes at some points suggests that the interpolation makes the holes about 11% too heavy.", "The remaining notes are on the crystal's structure and ground state.", "The magnetic order is undecided, since the lowest states are too close to rank with confidence."], "on_the_method": {"known_error": "We have no test on magnets or on bands as narrow as its holes', whose masses depend strongly on the functional and the U, and whose real carriers often hop as small polarons."}}, "run_times": {"this_property": ["r²SCAN+U single point with band energies, 5 runs (18 atoms, 196 k-points, spin-polarised): from 19 s (bands at 35 k-points) to 51 s (bands at 320 k-points) on 16 vCPUs (Intel Xeon), summing to 2.9 min.", "BoltzTraP2, band interpolation and Boltzmann transport (18 atoms, 7 bands, 141 irreducible k-points): 5 s on 4 vCPUs (AMD EPYC).", "Together these used 46 vCPU-minutes."]}}